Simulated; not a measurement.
{"material": "Al₀.₁₂₅Ga₀.₈₇₅N/Al₀.₅Ga₀.₅N on GaN(0001)", "family": "junctions of wurtzite nitrides and oxides", "design": {"substrate": "GaN", "face": "0001", "first": "Al0.125Ga0.875N", "second": "Al0.5Ga0.5N"}, "junction": "Al₀.₁₂₅Ga₀.₈₇₅N/Al₀.₅Ga₀.₅N on GaN(0001)", "substrate": "GaN", "face": "0001", "method": "VASP. Each layer is strained to the substrate's lattice and relaxed in r²SCAN+rVV10. Its band edges are HSE06's, plus the shift that spin–orbit coupling gives the valence edge in r²SCAN. A superlattice of the two, relaxed in r²SCAN, lines them up. An alloy's conduction edge is the centre of its lowest unfolded valley.", "check_against_measurements": {"summary": "Against ten measured wurtzite junctions, all with GaN or ZnO as one side, changes in the barrier for holes were worse than predicting none. That comes from ScAlN on GaN, which missed a second-hand value (Jin et al., 2020, as quoted by Lonergan et al., 2026) by 0.79 eV. Our DFT code gives the same barrier within 0.01, and the cause is unchecked. Scandium was left out of these rules after that was seen. The other nine missed by 0.07 on average, where their measured barriers average only 0.11 and none is over 0.25, so they miss the bar too. Of four barriers for electrons, two came out at about half the measured value, and one at over twice it. Larger barriers are unchecked, and the gaps weren't scored.", "properties": {"barrier for electrons": {"bar": "missed, with only four measured junctions against the six needed, which were 0.18 eV off on barriers that average 0.33", "least_change_taken_as_resolved": "0.35 eV"}, "barrier for holes": {"bar": "missed, with an error in a change of 0.25 eV, or 0.09 without one junction with scandium, where predicting no change has 0.17 and the bar is half of that", "least_change_taken_as_resolved": "0.35 eV"}}, "failed": {"barrier for holes, counting one junction with scandium, which was then left out of the family": "an error in a change of 0.25 eV, against a bar of 0.09 and 0.17 for predicting no change"}}, "limits": "The atoms are at rest and the interfaces abrupt. Each layer is taken as coherent and uniform, whether or not it could be grown so. This method's gaps are mostly too small, by up to about 0.3 eV in cubic III–V compounds, 0.5 in cubic II–VI ones and 0.9 in ZnO, so it can close a narrow gap that is really open. On this polar face the layers' polarisation gives them fields. The barriers are the steps at the interfaces, without those. An alloy's small cell can split its top valence bands without any strain, which lifts its valence edge. The small cell also mixes the valleys, so the conduction edge can lie 0.3 eV above the cell's lowest level, and is then uncertain by about 0.1. The line-up is the mean over two cuts of the alloy's cell, of which the first is shown.", "definition": "A barrier is the step in energy that a carrier meets in passing from the first layer into the second, as the mean of the superlattice's two interfaces. For electrons it is the second layer's conduction edge less the first's, and for holes the first layer's valence edge less the second's.", "barriers_eV": {"HSE06": {"electrons": 0.426, "holes": 0.227}, "HSE06 with spin–orbit coupling": {"electrons": 0.426, "holes": 0.228}}, "alignment_as_calculated": "of type I, with both carriers in the first layer, though its smaller barrier is near enough to zero for the method's error to change the type", "fields_along_0001_in_the_superlattices_layers_MV_per_cm": [-2.0, 1.6], "first_layer": {"material": "Al0.125Ga0.875N", "cell": "one special quasirandom structure of 32 atoms", "unstrained_a_by_Vegards_law_A": 3.172, "mean_strain_in_plane_percent": 0.32, "strain_along_growth_axis_percent": -0.09, "mean_tensile_stress_in_plane_GPa": 1.6, "mean_bond_lengths_A": {"Al–N": 1.899, "Ga–N": 1.949}, "band_gap_eV": {"HSE06": 3.467, "HSE06 with spin–orbit coupling": 3.466}, "HSE06_valleys_above_conduction_edge_eV": {"Γ": [0.0], "U": [2.03, 2.03, 2.03], "K": [2.87], "M": [2.89, 2.9, 2.89]}, "r2SCAN_splitting_of_top_two_valence_bands_by_strain_and_the_cells_low_symmetry_eV": 0.006, "structure_before_relaxing": {"cell_A": [[6.364, 0.0, 0.0], [-3.182, 5.511, 0.0], [0.0, 0.0, 10.291]], "symbols": ["Al", "N", "Ga", "N", "Ga", "N", "Ga", "N", "Ga", "N", "Al", "N", "Ga", "N", "Ga", "N", "Ga", "N", "Ga", "N", "Ga", "N", "Ga", "N", "Ga", "N", "Ga", "N", "Ga", "N", "Ga", "N"], "positions_A": [[0.0, 1.837, 1.286], [0.0, 1.837, 3.216], [1.591, 0.919, 3.859], [1.591, 0.919, 0.643], [0.0, 1.837, 6.432], [0.0, 1.837, 8.361], [1.591, 0.919, 9.004], [1.591, 0.919, 5.788], [-1.591, 4.593, 1.286], [-1.591, 4.593, 3.216], [0.0, 3.674, 3.859], [0.0, 3.674, 0.643], [-1.591, 4.593, 6.432], [-1.591, 4.593, 8.361], [0.0, 3.674, 9.004], [0.0, 3.674, 5.788], [3.182, 1.837, 1.286], [3.182, 1.837, 3.216], [4.773, 0.919, 3.859], [4.773, 0.919, 0.643], [3.182, 1.837, 6.432], [3.182, 1.837, 8.361], [4.773, 0.919, 9.004], [4.773, 0.919, 5.788], [1.591, 4.593, 1.286], [1.591, 4.593, 3.216], [3.182, 3.674, 3.859], [3.182, 3.674, 0.643], [1.591, 4.593, 6.432], [1.591, 4.593, 8.361], [3.182, 3.674, 9.004], [3.182, 3.674, 5.788]]}, "structure_after_relaxing": {"cell_A": [[6.364, 0.0, 0.0], [-3.182, 5.511, 0.0], [0.0, 0.0, 10.3]], "symbols": ["Al", "N", "Ga", "N", "Ga", "N", "Ga", "N", "Ga", "N", "Al", "N", "Ga", "N", "Ga", "N", "Ga", "N", "Ga", "N", "Ga", "N", "Ga", "N", "Ga", "N", "Ga", "N", "Ga", "N", "Ga", "N"], "positions_A": [[0.0, 1.84, 1.289], [-0.0, 1.879, 3.19], [1.584, 0.922, 3.846], [1.553, 0.937, 0.676], [0.0, 1.844, 6.422], [-0.0, 1.839, 8.37], [1.587, 0.919, 9.016], [1.589, 0.919, 5.796], [-1.587, 4.592, 1.289], [-1.556, 4.574, 3.244], [-0.0, 3.668, 3.84], [0.0, 3.633, 0.67], [-1.582, 4.589, 6.421], [-1.586, 4.593, 8.376], [-0.0, 3.671, 9.018], [-0.0, 3.671, 5.739], [3.182, 1.836, 1.28], [3.182, 1.838, 3.225], [4.78, 0.922, 3.846], [4.811, 0.937, 0.676], [3.182, 1.835, 6.431], [3.182, 1.834, 8.385], [4.777, 0.919, 9.016], [4.775, 0.919, 5.796], [1.587, 4.592, 1.289], [1.556, 4.574, 3.244], [3.182, 3.676, 3.855], [3.182, 3.677, 0.654], [1.582, 4.589, 6.421], [1.586, 4.593, 8.376], [3.182, 3.676, 9.005], [3.182, 3.674, 5.805]]}}, "second_layer": {"material": "Al0.5Ga0.5N", "cell": "one special quasirandom structure of 32 atoms", "unstrained_a_by_Vegards_law_A": 3.142, "mean_strain_in_plane_percent": 1.27, "strain_along_growth_axis_percent": -0.5, "mean_tensile_stress_in_plane_GPa": 6.0, "mean_bond_lengths_A": {"Al–N": 1.906, "Ga–N": 1.957}, "band_gap_eV": {"HSE06": 4.12, "HSE06 with spin–orbit coupling": 4.121}, "HSE06_valleys_above_conduction_edge_eV": {"Γ": [0.0], "U": [1.61, 1.62, 1.62], "K": [2.23], "M": [2.25, 2.27, 2.3]}, "r2SCAN_splitting_of_top_two_valence_bands_by_strain_and_the_cells_low_symmetry_eV": 0.084, "structure_before_relaxing": {"cell_A": [[6.364, 0.0, 0.0], [-3.182, 5.511, 0.0], [0.0, 0.0, 10.075]], "symbols": ["Al", "N", "Al", "N", "Ga", "N", "Ga", "N", "Al", "N", "Al", "N", "Ga", "N", "Ga", "N", "Al", "N", "Ga", "N", "Al", "N", "Ga", "N", "Ga", "N", "Al", "N", "Ga", "N", "Al", "N"], "positions_A": [[0.0, 1.837, 1.259], [0.0, 1.837, 3.149], [1.591, 0.919, 3.778], [1.591, 0.919, 0.63], [0.0, 1.837, 6.297], [0.0, 1.837, 8.186], [1.591, 0.919, 8.816], [1.591, 0.919, 5.667], [-1.591, 4.593, 1.259], [-1.591, 4.593, 3.149], [0.0, 3.674, 3.778], [0.0, 3.674, 0.63], [-1.591, 4.593, 6.297], [-1.591, 4.593, 8.186], [0.0, 3.674, 8.816], [0.0, 3.674, 5.667], [3.182, 1.837, 1.259], [3.182, 1.837, 3.149], [4.773, 0.919, 3.778], [4.773, 0.919, 0.63], [3.182, 1.837, 6.297], [3.182, 1.837, 8.186], [4.773, 0.919, 8.816], [4.773, 0.919, 5.667], [1.591, 4.593, 1.259], [1.591, 4.593, 3.149], [3.182, 3.674, 3.778], [3.182, 3.674, 0.63], [1.591, 4.593, 6.297], [1.591, 4.593, 8.186], [3.182, 3.674, 8.816], [3.182, 3.674, 5.667]]}, "structure_after_relaxing": {"cell_A": [[6.364, 0.0, 0.0], [-3.182, 5.511, 0.0], [0.0, 0.0, 10.101]], "symbols": ["Al", "N", "Al", "N", "Ga", "N", "Ga", "N", "Al", "N", "Al", "N", "Ga", "N", "Ga", "N", "Al", "N", "Ga", "N", "Al", "N", "Ga", "N", "Ga", "N", "Al", "N", "Ga", "N", "Al", "N"], "positions_A": [[0.003, 1.836, 1.266], [0.034, 1.854, 3.161], [1.595, 0.919, 3.743], [1.593, 0.917, 0.713], [0.009, 1.838, 6.275], [0.005, 1.837, 8.224], [1.597, 0.92, 8.846], [1.63, 0.937, 5.647], [-1.597, 4.591, 1.264], [-1.597, 4.592, 3.171], [-0.006, 3.673, 3.743], [-0.037, 3.654, 0.701], [-1.593, 4.594, 6.276], [-1.627, 4.577, 8.237], [-0.005, 3.676, 8.846], [-0.002, 3.676, 5.636], [3.18, 1.844, 1.257], [3.146, 1.862, 3.148], [4.768, 0.926, 3.761], [4.771, 0.96, 0.695], [3.174, 1.842, 6.285], [3.175, 1.879, 8.19], [4.765, 0.925, 8.831], [4.736, 0.938, 5.715], [1.6, 4.587, 1.256], [1.596, 4.553, 3.208], [3.188, 3.669, 3.759], [3.223, 3.651, 0.635], [1.595, 4.584, 6.285], [1.625, 4.571, 8.251], [3.185, 3.668, 8.833], [3.185, 3.631, 5.653]]}}, "superlattice_before_relaxing": {"cell_A": [[6.364, 0.0, 0.0], [-3.182, 5.511, 0.0], [0.0, 0.0, 30.602]], "symbols": ["Al", "N", "Ga", "N", "Ga", "N", "Ga", "N", "Ga", "N", "Al", "N", "Ga", "N", "Ga", "N", "Ga", "N", "Ga", "N", "Ga", "N", "Ga", "N", "Ga", "N", "Ga", "N", "Ga", "N", "Ga", "N", "Al", "N", "Ga", "N", "Ga", "N", "Al", "N", "Ga", "N", "Ga", "N", "Ga", "N", "Ga", "N", "Al", "N", "Al", "N", "Ga", "N", "Ga", "N", "Al", "N", "Al", "N", "Ga", "N", "Ga", "N", "Al", "N", "Ga", "N", "Al", "N", "Ga", "N", "Ga", "N", "Al", "N", "Ga", "N", "Al", "N", "Al", "N", "Al", "N", "Al", "N", "Al", "N", "Al", "N", "Ga", "N", "Ga", "N", "Al", "N"], "positions_A": [[0.0, 1.84, 1.289], [0.0, 1.879, 3.19], [1.584, 0.922, 3.846], [1.553, 0.937, 0.676], [0.0, 1.844, 6.422], [0.0, 1.839, 8.37], [1.587, 0.919, 9.016], [1.589, 0.919, 5.796], [-1.587, 4.592, 1.289], [-1.556, 4.574, 3.244], [0.0, 3.668, 3.84], [0.0, 3.633, 0.67], [-1.582, 4.589, 6.421], [-1.586, 4.593, 8.376], [0.0, 3.671, 9.018], [0.0, 3.671, 5.739], [3.182, 1.836, 1.28], [3.182, 1.838, 3.225], [4.78, 0.922, 3.846], [4.811, 0.937, 0.676], [3.182, 1.835, 6.431], [3.182, 1.834, 8.385], [4.777, 0.919, 9.016], [4.775, 0.919, 5.796], [1.587, 4.592, 1.289], [1.556, 4.574, 3.244], [3.182, 3.676, 3.855], [3.182, 3.677, 0.654], [1.582, 4.589, 6.421], [1.586, 4.593, 8.376], [3.182, 3.676, 9.005], [3.182, 3.674, 5.805], [0.0, 1.84, 11.589], [0.0, 1.879, 13.49], [1.584, 0.922, 14.146], [1.553, 0.937, 10.976], [-1.587, 4.592, 11.59], [-1.556, 4.574, 13.545], [0.0, 3.668, 14.14], [0.0, 3.633, 10.97], [3.182, 1.836, 11.58], [3.182, 1.838, 13.525], [4.78, 0.922, 14.146], [4.811, 0.937, 10.976], [1.587, 4.592, 11.59], [1.556, 4.574, 13.545], [3.182, 3.676, 14.155], [3.182, 3.677, 10.955], [0.003, 1.836, 16.716], [0.034, 1.854, 18.612], [1.595, 0.919, 19.194], [1.593, 0.917, 16.163], [0.009, 1.838, 21.725], [0.005, 1.837, 23.675], [1.597, 0.92, 24.296], [1.63, 0.937, 21.098], [-1.597, 4.591, 16.714], [-1.597, 4.592, 18.621], [-0.006, 3.673, 19.194], [-0.037, 3.654, 16.151], [-1.593, 4.594, 21.727], [-1.627, 4.577, 23.687], [-0.005, 3.676, 24.296], [-0.002, 3.676, 21.086], [3.18, 1.844, 16.708], [3.146, 1.862, 18.599], [4.768, 0.926, 19.212], [4.771, 0.96, 16.145], [3.174, 1.842, 21.735], [3.175, 1.879, 23.64], [4.765, 0.925, 24.282], [4.736, 0.938, 21.165], [1.6, 4.587, 16.707], [1.596, 4.553, 18.658], [3.188, 3.669, 19.209], [3.223, 3.651, 16.085], [1.595, 4.584, 21.735], [1.625, 4.571, 23.702], [3.185, 3.668, 24.284], [3.185, 3.631, 21.104], [0.003, 1.836, 26.817], [0.034, 1.854, 28.712], [1.595, 0.919, 29.295], [1.593, 0.917, 26.264], [-1.597, 4.591, 26.815], [-1.597, 4.592, 28.722], [-0.006, 3.673, 29.294], [-0.037, 3.654, 26.252], [3.18, 1.844, 26.809], [3.146, 1.862, 28.7], [4.768, 0.926, 29.313], [4.771, 0.96, 26.246], [1.6, 4.587, 26.808], [1.596, 4.553, 28.759], [3.188, 3.669, 29.31], [3.223, 3.651, 26.186]]}, "superlattice_after_relaxing": {"cell_A": [[6.364, 0.0, 0.0], [-3.182, 5.511, 0.0], [0.0, 0.0, 30.602]], "symbols": ["Al", "N", "Ga", "N", "Ga", "N", "Ga", "N", "Ga", "N", "Al", "N", "Ga", "N", "Ga", "N", "Ga", "N", "Ga", "N", "Ga", "N", "Ga", "N", "Ga", "N", "Ga", "N", "Ga", "N", "Ga", "N", "Al", "N", "Ga", "N", "Ga", "N", "Al", "N", "Ga", "N", "Ga", "N", "Ga", "N", "Ga", "N", "Al", "N", "Al", "N", "Ga", "N", "Ga", "N", "Al", "N", "Al", "N", "Ga", "N", "Ga", "N", "Al", "N", "Ga", "N", "Al", "N", "Ga", "N", "Ga", "N", "Al", "N", "Ga", "N", "Al", "N", "Al", "N", "Al", "N", "Al", "N", "Al", "N", "Al", "N", "Ga", "N", "Ga", "N", "Al", "N"], "positions_A": [[0.006, 1.843, 1.266], [0.004, 1.881, 3.175], [1.584, 0.921, 3.831], [1.552, 0.936, 0.626], [-0.001, 1.844, 6.414], [-0.0, 1.84, 8.373], [1.587, 0.92, 9.017], [1.589, 0.919, 5.79], [-1.587, 4.592, 1.262], [-1.555, 4.573, 3.227], [0.0, 3.668, 3.826], [-0.004, 3.63, 0.623], [-1.582, 4.59, 6.414], [-1.585, 4.593, 8.38], [0.001, 3.671, 9.021], [-0.0, 3.672, 5.732], [3.173, 1.838, 1.263], [3.179, 1.839, 3.213], [4.781, 0.921, 3.821], [4.808, 0.938, 0.69], [3.183, 1.834, 6.422], [3.183, 1.834, 8.388], [4.778, 0.919, 9.02], [4.776, 0.92, 5.784], [1.585, 4.582, 1.266], [1.556, 4.57, 3.23], [3.183, 3.677, 3.84], [3.184, 3.674, 0.617], [1.583, 4.591, 6.412], [1.586, 4.594, 8.378], [3.182, 3.677, 9.008], [3.183, 3.674, 5.799], [0.001, 1.841, 11.598], [0.003, 1.88, 13.507], [1.584, 0.921, 14.169], [1.553, 0.939, 10.986], [-1.587, 4.594, 11.598], [-1.554, 4.576, 13.56], [-0.004, 3.667, 14.16], [0.001, 3.634, 10.984], [3.182, 1.836, 11.589], [3.181, 1.836, 13.542], [4.781, 0.927, 14.166], [4.812, 0.937, 10.99], [1.588, 4.593, 11.606], [1.556, 4.574, 13.574], [3.187, 3.676, 14.172], [3.181, 3.679, 10.968], [0.003, 1.843, 16.698], [0.035, 1.86, 18.597], [1.595, 0.919, 19.187], [1.588, 0.918, 16.14], [0.01, 1.838, 21.729], [0.005, 1.837, 23.679], [1.598, 0.92, 24.306], [1.63, 0.937, 21.091], [-1.586, 4.591, 16.698], [-1.589, 4.593, 18.607], [-0.006, 3.674, 19.196], [-0.04, 3.65, 16.066], [-1.596, 4.594, 21.727], [-1.628, 4.577, 23.69], [-0.006, 3.676, 24.304], [-0.002, 3.676, 21.086], [3.178, 1.838, 16.698], [3.147, 1.857, 18.588], [4.769, 0.926, 19.207], [4.775, 0.961, 16.128], [3.174, 1.843, 21.733], [3.175, 1.881, 23.641], [4.764, 0.926, 24.292], [4.737, 0.939, 21.162], [1.584, 4.587, 16.694], [1.59, 4.553, 18.646], [3.188, 3.669, 19.193], [3.219, 3.655, 16.125], [1.596, 4.583, 21.738], [1.626, 4.571, 23.706], [3.186, 3.667, 24.295], [3.185, 3.631, 21.092], [0.003, 1.837, 26.831], [0.036, 1.857, 28.721], [1.586, 0.919, 29.323], [1.594, 0.916, 26.276], [-1.596, 4.59, 26.834], [-1.594, 4.592, 28.742], [-0.007, 3.667, 29.327], [-0.038, 3.655, 26.261], [3.179, 1.842, 26.833], [3.146, 1.859, 28.73], [4.777, 0.925, 29.34], [4.77, 0.961, 26.259], [1.597, 4.587, 26.827], [1.592, 4.552, 28.779], [3.188, 3.673, 29.331], [3.222, 3.649, 26.201]]}, "run_times": ["r²SCAN+rVV10 relaxation of a strained layer in VASP, 2 runs (32 atoms): 1,066 to 1,412 s each on 16 vCPUs (AMD EPYC, Intel Xeon).", "r²SCAN and HSE06 levels of a strained layer in VASP, 2 runs (32 atoms): 1,725 to 2,691 s each on 16 vCPUs (Intel Xeon).", "r²SCAN levels of a strained layer, without and with spin–orbit coupling, in VASP, 2 runs (32 atoms): 636 to 847 s each on 16 vCPUs (Intel Xeon).", "r²SCAN relaxation of the superlattice in VASP, 2 runs (96 atoms): 1,439 to 1,735 s each on 60 vCPUs (Intel Xeon)."]}